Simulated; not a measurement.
{"formula": "RbCuMnCl5", "space_group": "C2/c", "property": "magnetic ground state among collinear orders", "method": {"name": "r²SCAN+U+rVV10 (U = 1.7 eV on Mn)", "program": "dft", "known_error": "On oxides and halides with a U in our tests, it told rightly whether a magnet has a net moment or is an antiferromagnet in 158 of 184, missed measured ordered moments by 0.3 μB on average, and gave an order to 10 of 11 that really have none. Its competing phases and elements may have used any of our builds. Put on one zero, their energies agreed within 0.13 meV per atom in nine of ten, but about one magnetic run in fifty ended in another state."}, "notes": ["The moments are spins alone, and a site's is that within a sphere whose radius is about 0.4 of its atom's shortest bond.", "A label such as Cl2 counts that element's sites, in the structure's order.", "r²SCAN binds monovalent Cu in halides too weakly against divalent Cu and the metal, by 0.3 to 0.5 eV for each Cu atom in our tests against measurement. So it makes the real CuCl, CuBr and CuI unstable, and halides with less Cu too stable."], "caution": "Some of these results are doubtful; see the notes after them.", "values": {"magnetic_order": "ferrimagnetic", "kind_of_order_is_decided_in_this_method": true, "net_moment_μB_per_formula_unit": 4.0, "magnetisation_T": 0.23, "site_moments_μB": {"Cu": -0.53, "Mn": 4.37, "Cl2": -0.04, "Cl3": -0.05}, "list_of_orders": [{"order": "parallel spins on Mn with Cu opposed", "energy_meV_per_magnetic_atom": 0}, {"order": "spins opposed in none of the Mn–Mn pairs at 4.58 Å and 1/4 at 7.15 Å", "energy_meV_per_magnetic_atom": 13.0}, {"order": "spins opposed in none of the Mn–Mn pairs at 4.58 Å and all at 7.15 Å", "energy_meV_per_magnetic_atom": 13.7}, {"order": "spins opposed in half of the Mn–Mn pairs at 4.58 Å and none at 7.15 Å", "energy_meV_per_magnetic_atom": 16.8}, {"order": "spins opposed in all of the Mn–Mn pairs at 4.58 Å and none at 7.15 Å", "energy_meV_per_magnetic_atom": 30}]}, "structure": {"cell": {"a": 7.916, "b": 11.921, "c": 9.158, "beta": 109.88}, "sites": [["Rb", "4e", 0, 0.3358, 0.25], ["Cu", "4e", 0, 0.6771, 0.25], ["Mn", "4a", 0, 0, 0], ["Cl", "4e", 0, 0.0671, 0.25], ["Cl", "8f", 0.0762, 0.2028, 0.5919], ["Cl", "8f", 0.1698, 0.4402, 0.9367]], "relaxed_in": "r²SCAN+U+rVV10 (U = 1.7 eV on Mn)", "starting_structure": "a calculated one from the Alexandria database"}, "ground_state": {"method": "r²SCAN+U+rVV10", "program": "dft", "energy_above_hull_meV_per_atom": 60}, "notes_on_the_results": {"notes": ["By their coarse meshes of k-points, the list's energies can be several meV off.", "Spins are opposed in all of the Cu–Mn pairs at 4.38 Å and in all at 4.48 Å. The pairs that Cl bridges at over 140° are Mn–Cl–Mn at 4.58 Å (141°), all parallel.", "This is the lowest state found from 27 collinear starts. The list's distances and energies, per Cu or Mn atom, are from rougher runs with fewer k-points, on the structure relaxed from parallel spins. With the two compared states relaxed and with the full k-points, the best other state whose large spins aren't parallel (spins opposed in none of the pairs at 4.58 Å and all at 7.15 Å) lies 11.5 meV per Cu or Mn atom higher. The list leaves out further states, from +23 up.", "The electrons with a U may settle in several states, and this is the lowest that a search found in this cell.", "The crystal has moments on Cu, which has no U, and in our tests on such compounds so narrow a gap in r²SCAN+U+rVV10 was typically a seventh of HSE06's."]}}